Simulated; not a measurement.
{"formula": "Sc3ZrN4", "space_group": "Cmmm", "property": "optical response and colour of a metal", "method": {"name": "r²SCAN", "program": "dft", "known_error": "In our tests on 21 metals, its reflectance near 633 nm missed the measured one by 4 percentage points in the median, but by 19 to 28 in copper, TiN and AuAl₂, and in an earlier test by 38 in VN."}, "notes": ["The spectrum is that of independent particles, without local fields or spin–orbit coupling. The free electrons' damping isn't calculated, but taken as 0.1 eV. The transitions between bands are smeared by 0.1 eV, and their lifetimes, which would smooth peaks and dips, are left out.", "A reflectance is a flat surface's at normal incidence, and the colour is that of its mirror reflection in daylight. They and ε are means over polarisations. The film is free-standing and has that mean ε, and the sunlight is AM1.5G. The sphere is far smaller than the wavelength, and a value for a range is a mean over photon energy. The dip is the lowest clear local minimum from 390 to 750 nm, and its place is only rough.", "The lowest plasmon is taken as the first energy at which ε₁ rises through zero with an ε₂ under 2, or under 5 if that zero is sharp. The strongest peak of energy loss can lie far higher."], "values": {"unscreened_plasma_energy_of_free_electrons_eV": 5.07, "least_unscreened_plasma_energy_over_polarisations_eV": 4.96, "polarisation_of_plasmon_and_onset": "none, as they are those of the mean ε", "lowest_plasmon_eV": 1.81, "interband_onset_eV": 0.68, "width_of_clear_window_above_plasmon_eV": 0.81, "reflectance_percent": {"450 nm": 24, "550 nm": 11, "633 nm": 2, "650 nm": 1}, "permittivity_at_633_nm": {"ε1": 1.5, "ε2": 0.4}, "dip_in_reflectance": {"wavelength_nm": 650, "reflectance_percent": 1}, "interband_ε2": {"0.5 eV": 0.09, "0.75 eV": 2.1, "1 eV": 1.1, "1.25 eV": 0.35, "1.5 eV": 0.15, "2 eV": 0.05, "3 eV": 4.0, "5 eV": 5.7}, "colour_CIELAB": {"L*": 38, "a*": -7, "b*": -29, "C*": 29}, "sunlight_absorbed_by_an_opaque_piece_percent": 48, "daylight_through_a_10_nm_film_percent": 93, "width_of_hyperbolic_range_eV": 0.0, "absorption_of_a_small_sphere_in_water_um2_per_um3": {"400 to 700 nm": 4.1, "700 to 1350 nm": 34}, "mean_interband_ε2_from_800_to_2500_nm": 0.86}, "structure": {"cell": {"a": 6.39, "b": 9.029, "c": 3.197}, "sites": [["Sc", "2a", 0, 0, 0], ["Sc", "4f", 0.25, 0.25, 0.5], ["Zr", "2b", 0.5, 0, 0], ["N", "4h", 0.251, 0, 0.5], ["N", "4i", 0, 0.2512, 0]], "relaxed_in": "r²SCAN", "starting_structure": "a calculated one from the Alexandria database"}, "ground_state": {"method": "r²SCAN", "program": "dft", "energy_above_hull_meV_per_atom": 0, "magnetic_order": "none"}, "notes_on_the_results": {"notes": ["The free electrons' plasma energy is 5.07 eV (5.1 along a, 5.0 along b and 5.1 along c). With the transitions between bands, the lowest plasmon lies at 1.81 eV, where the mean ε₁ rises through zero and ε₂, with the free electrons' part, is 0.50. By axis, the lowest plasmons are: 1.80 eV along a, 1.81 eV along b and 1.81 eV along c.", "Up to 8 eV, the mean ε₂ of the transitions between bands has local peaks of 2.7 at 0.8 eV and 9.0 at 7.5 eV. It first reaches 1 at 0.68 eV. It stays under 1 from the plasmon up to 2.62 eV, which is a clear window of 0.81 eV.", "Between 0.5 and 5 eV, a small sphere of it in water absorbs with its most prominent peak at 1.53 eV, where its cross-section for each volume is 196 μm² per μm³ and ε is −3.5 + 0.75i for the polarisation that absorbs most. The sphere's plasmon needs ε₁ near −3.5 and a small ε₂."]}, "run_times": {"this_property": ["r²SCAN single point with independent-particle optics (8 atoms, 672 k-points, 51 empty bands): 17 min on 4 vCPUs (AMD EPYC)."]}}